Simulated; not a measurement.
{"formula": "Zn3Ti2O7", "space_group": "Cmc2_1", "property": "spontaneous polarisation and its reversal", "method": {"name": "r²SCAN, by the Berry phase along a path from a relaxed non-polar structure, at 0 K", "program": "The DFT code, with our own scripts for that structure, the path, the branch and the barrier", "known_error": "In our tests on 22 ferroelectric phases, the polarisation at 0 K was typically 28% from the one measured at finite temperature and usually too high, by half or more in all five with barriers under 5 meV per atom. At worst it was 6.6 times the measured one in SrBi₂Ta₂O₉ and 3.5 times in Sn₂P₂S₆, or 1.9 and 2.3 times other published values, which we took up only after seeing those misses. No measurement tests the barrier or the field."}, "notes": ["The polarisation is the change from the reference, a non-polar structure halfway to the reversed crystal, on the one branch that the Berry phase follows over 7 points of a path from there to the crystal, which are interpolated and not relaxed. It is the charge that this route carries, and one that moves other atoms, or turns whole molecules, can give another size or the opposite sign.", "The reference was relaxed with its symmetry held, and is given with its own axes, origin and order of sites.", "The ideal field comes from the path's steepest slope of the energy against the polarisation, with the whole crystal turning over at once. Real crystals switch at far lower fields, by moving the walls between domains, if they don't break down first.", "Of four far references that were found, DFT was given only the two that a learned potential, PET-OMat, chose after relaxing each itself. No value here is the potential's.", "References were sought only in the crystal's primitive cell. An antipolar order that needs a larger cell wasn't tried, and could lie far lower, even below the crystal.", "The remaining notes are on the crystal's structure and ground state.", "The gap in r²SCAN is typically 20 to 30% too narrow, by our tests."], "caution": "Some of these results are doubtful; see the notes after them.", "structure": {"cell": {"a": 18.09, "b": 5.168, "c": 5.225}, "sites": [["Zn", "4a", 0, 0.2442, 0], ["Zn", "8b", 0.1991, 0.2717, 0.0772], ["Ti", "8b", 0.1037, 0.2527, 0.5421], ["O", "4a", 0, 0.1319, 0.5875], ["O", "8b", 0.0779, 0.4283, 0.2042], ["O", "8b", 0.1299, 0.0777, 0.8441], ["O", "8b", 0.2046, 0.3588, 0.4567]], "relaxed_in": "r²SCAN", "starting_structure": "a calculated one from the Alexandria database"}, "values": {"spontaneous_polarisation_μC_per_cm2": 38.9, "switching_barrier_upper_bound_meV_per_atom": 33.6, "polar_well_depth_upper_bound_meV_per_atom": 24.8, "ideal_switching_field_upper_bound_MV_per_cm": 41.0, "its_components_along_the_axes_μC_per_cm2": {"c": 38.9}, "quanta_between_branches_μC_per_cm2": {"c": 34.3}, "shifts_along_the_polarisation_Å": {"Zn1": -0.07, "Zn2": 0.33, "Ti": 0.15, "O1": 0.38, "O2": -0.31, "O3": 0.42, "O4": -0.3}, "reference_band_gap_eV": 2.26, "reference_energy_above_the_crystal_meV_per_atom": 24.8, "reference_structure": {"space_group": "Cmcm", "cell": {"a": 18.027, "b": 5.054, "c": 5.494}, "sites": [["Zn", "4c", 0, 0.2087, 0.25], ["Zn", "8g", 0.2, 0.2859, 0.25], ["Ti", "8g", 0.103, 0.7533, 0.25], ["O", "4c", 0, 0.5894, 0.25], ["O", "8e", 0.0705, 0, 0], ["O", "8e", 0.3601, 0, 0], ["O", "8g", 0.199, 0.9089, 0.25]]}}, "ground_state": {"method": "r²SCAN", "program": "dft", "energy_above_hull_meV_per_atom": 68, "magnetic_order": "none"}, "notes_on_the_results": {"notes": ["The shifts of the crystal's sites run from the reference to the crystal, and are measured from the mean of the O atoms. The largest shift in any direction is 0.61 Å, of O.", "The path has a hump, 52% of the way from the crystal to the reference. It may be far smaller or absent on a better path, and another route could be easier. Without the hump, the barrier would be the reference's own height.", "The path has a gap at every point that was calculated.", "Another reference, in space group Cmcm, lies 128 meV per atom above the crystal. Its unrelaxed path's barrier is 128 meV per atom. By that route the polarisation would be 29.7 μC/cm² along −c, since other atoms end in other places, and so more or less charge is carried across the crystal.", "Another reference, in space group Cmce, lies 145 meV per atom above the crystal. Its unrelaxed path's barrier is 145 meV per atom. It gives the same polarisation.", "Another reference, in space group C2/c, lies 75.9 meV per atom above the crystal. Its unrelaxed path's barrier is 214 meV per atom. By that route the polarisation would be 63.9 μC/cm² along −c, since other atoms end in other places, and so more or less charge is carried across the crystal.", "The search went on to far references, which take a large shear, or a shift of over 1.2 Å for some atom or 0.56 Å as a root mean square. Their paths' values are printed only for comparison, since a real crystal may well not switch by so long a route.", "A far one, in space group C2/c, lies 165 meV per atom above the crystal. Its unrelaxed path's barrier is 552 meV per atom, and it carries 107 μC/cm²."]}, "run_times": {"this_property": ["r²SCAN relaxation, 10 runs (24 atoms): from 6 s (48 k-points, 2 steps) to 25 s (36 k-points, 17 steps) on 16 vCPUs (AMD EPYC), summing to 2.2 min.", "r²SCAN single point, 6 runs (24 atoms): from 8 s to 13 s (both of those: 160 k-points) on 16 vCPUs (AMD EPYC), summing to 65 s.", "r²SCAN single point with band energies, 8 runs (24 atoms): from 6 s (36 k-points, bands at 35 k-points) to 13 s (48 k-points, bands at 93 k-points) on 16 vCPUs (AMD EPYC), summing to 81 s.", "r²SCAN single point with band energies, 3 runs (24 atoms, 36 k-points): from 11 s (bands at 4 k-points) to 18 s (bands at 24 k-points) on 4 vCPUs (AMD EPYC), summing to 44 s.", "r²SCAN single point with Berry-phase polarisation, 20 runs (24 atoms, 5×5×5 k-mesh): 21 to 34 s each on 4 vCPUs (AMD EPYC), summing to 9.8 min.", "r²SCAN single point with Berry-phase polarisation, 18 runs (24 atoms, 180 k-points): 13 to 23 s each on 16 vCPUs (AMD EPYC), summing to 5.6 min.", "The learned potential PET-OMat, screening of polarisation-switching paths (24 atoms, 4 paths): 35 s on 4 vCPUs (AMD EPYC).", "Together these used 3.5 vCPU-hours."]}}